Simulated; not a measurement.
{"formula": "GeSi", "space_group": "F-43m", "property": "a dopant's or impurity's charge states, levels and formation energy", "of": {"defect": "Rh on Si's site"}, "series": ["Guests on Si's site in GeSi (F-43m)", "Rh on Si's site in different crystals"], "results": {"r²SCAN": {"method": {"name": "r²SCAN supercell at one k-point, searched from several starting structures in PBEsol, corrected for its size, and set against HSE06's band edges, with the energies of the states that are stable or nearly so from a larger supercell of 128 atoms at four k-points", "program": "VASP 6.6.1 for the supercells and the alignment of the band edges, and our DFT code for the host's permittivities, gap in HSE06 and competing phases, with our own scripts for the search, the relaxations and the size correction", "known_error": "As it's run here, against 33 measured levels of 4d and 5d metals on a site (21 in Si or Ge), this method was 0.18 eV off on average, or 14% of the gap (35% at worst), and mostly too high, where guessing mid-gap is 26% off. Any that it didn't find in the gap (5) count as at its edge. That passed our mark. The tests of the method as it's run here weren't blind: the calculation, and our rules for which values count, were refined after results on those cases had been seen, though nothing was fitted to them. Formation energies were checked only for 8 interstitial 3d metals in Si, and were 0.43 eV (16%) from measured ones on average, and mostly too low.", "formation_energies": "They are VASP's, all raised by 0.04 eV, which is our DFT code's difference from it on single points at a charge of 0, each with its own elements. That is because VASP's PAW files here are lighter."}, "values": {"host_band_gap_in_HSE06_eV": 1.09, "stable_charges": [1, 0, -1], "transition_levels": [{"charges": "+1/0", "above_valence_band_eV": 0.43, "below_conduction_band_eV": 0.66}, {"charges": "0/-1", "above_valence_band_eV": 0.88, "below_conduction_band_eV": 0.21}], "formation_energy_with_fermi_level_at_valence_band_top_eV": {"+1": 2.17, "0": 2.6, "-1": 3.48, "-2": 4.96}, "formation_energy_with_fermi_level_in_mid_gap_eV": 2.6, "growth_for_these_energies": {"favours_the_defect": "most", "chemical_potentials_from_elements_at_0_K_eV": {"Rh": -1.72, "Si": 0.0}, "in_equilibrium_with": ["the phases into which the crystal would decompose, in its place", "elemental Si", "solid Rh₃Si₄ from the Materials Project"]}, "unpaired_electrons": {"+1": 0, "0": 1, "-1": 0}, "capture_of_a_carrier": {"check_of_the_relaxation_energy": {"method": "r²SCAN in VASP, on its own structures, corrected for each cell's size", "in_the_first_supercell_at_one_k_point_eV": 0.14, "in_128_atoms_with_four_k_points_eV": 0.04, "note": "If the defect's level is nearly degenerate, those four can hide a real Jahn–Teller distortion, and that cell's value may itself be too low."}, "doubt": "In r²SCAN a larger supercell with four k-points makes the relaxation energy 71% lower. If the defect's level is nearly degenerate, those four can hide a real Jahn–Teller distortion, and that cell's value may itself be too low. Neither cell's value is known to be right. This capture's own is the first cell's, so it and the distance, Huang–Rhys factor, barrier and emission that go with it can't be trusted. The zero-phonon line doesn't depend on it.", "charge_before": 1, "captures": "electron", "zero_phonon_line_eV": 0.66, "relaxation_energy_eV": 0.14, "mean_phonon_energy_meV": 28, "huang_rhys_factor": null, "classical_barrier_to_nonradiative_capture_eV": null, "emission_peak_if_radiative_eV": null, "emission_width_at_300_K_eV": null}}, "bader_charges": {"method": "Bader's partition of r²SCAN's density in our DFT code, on VASP's structures and spins, in units of e. They are usually much smaller than formal charges.", "by_the_cell's_charge": {"+1": {"guest": -0.45, "atom_that_it_replaces": 0.35, "nearest_neighbours": [{"element": "Ge", "count": 4, "mean_charge": -0.09, "in_the_perfect_crystal": -0.35}]}, "0": {"guest": -0.51, "atom_that_it_replaces": 0.35, "nearest_neighbours": [{"element": "Ge", "count": 4, "mean_charge": -0.1, "in_the_perfect_crystal": -0.35}]}, "−1": {"guest": -0.55, "atom_that_it_replaces": 0.35, "nearest_neighbours": [{"element": "Ge", "count": 4, "mean_charge": -0.09, "in_the_perfect_crystal": -0.35}]}}}, "second_code": {"method": "Our DFT code repeated the stable states in r²SCAN as single points on VASP's structures and spins, with its own PAW files and its own energies of the elements. It then searched each for a lower electronic state, with the spin free and the atoms held. The structures, the band edges, any change in a larger supercell and any hydrogen-like estimate are taken from the first calculation, so those aren't checked.", "levels_above_valence_band": {"(+1/0)": {"VASP_eV": 0.43, "dft_eV": 0.43, "difference_as_percent_of_the_gap": -0.5}, "(0/−1)": {"VASP_eV": 0.88, "dft_eV": 0.88, "difference_as_percent_of_the_gap": -0.1}}, "formation_energy_from_the_elements_in_mid_gap": {"VASP_eV": 0.84, "dft_eV": 0.88, "difference_as_percent": 4.2}, "search_by_charge": {"+1": "It found no state more than 0.05 eV lower.", "0": "It found no state more than 0.05 eV lower.", "−1": "It found no state more than 0.05 eV lower."}}, "g0w0": {"method": "Our DFT code ran G₀W₀ from r²SCAN, without spin–orbit coupling, on the host's own cell, with a k-mesh of 4×4×4, and on the defect's closed shells, with the supercell's 54 sites and one k-point. A closed shell's quasiparticle gives the level with the atoms held, and our own code corrects that for the cell's size, taking its charge as a point. VASP's energy of the relaxation that follows is added where an electron leaves, and subtracted where one arrives. A level that takes several electrons at once is the mean of its steps. These levels weren't converged in the cell's size or checked against measurements, and a d or f level can depend strongly on the functional from which G₀W₀ starts.", "host's_gap_eV": 1.18, "levels": {"(+1/0)": {"r²SCAN's_level_as_percent_of_HSE06's_gap": 40, "G₀W₀'s_level_above_its_valence_band_eV": 0.46, "as_percent_of_its_gap": 39, "steps": [{"from_charge": 1, "to_charge": 0, "G₀W₀'s_level_with_the_atoms_held_eV": 0.42, "r²SCAN's_relaxation_energy_eV": 0.14, "change_in_a_larger_supercell_eV": 0.18}]}, "(0/−1)": {"r²SCAN's_level_as_percent_of_HSE06's_gap": 81, "G₀W₀'s_level_above_its_valence_band_eV": 0.97, "as_percent_of_its_gap": 82, "steps": [{"from_charge": -1, "to_charge": 0, "G₀W₀'s_level_with_the_atoms_held_eV": 0.5, "r²SCAN's_relaxation_energy_eV": 0.25, "change_in_a_larger_supercell_eV": 0.22}]}}}}, "HSE06": {"method": {"name": "HSE06 supercell at one k-point, with the atoms relaxed from where r²SCAN left them after a search in PBEsol, and corrected for its size, with r²SCAN's changes of energy in a larger supercell of 128 atoms at four k-points", "program": "Our DFT code, after the semilocal runs in VASP 6.6.1, with our own scripts for the search, the relaxations and the size correction", "known_error": "As it's run here, against 33 measured levels of 4d and 5d metals on a site (21 in Si or Ge), this method was 0.12 eV off on average, or 10% of the gap (32% at worst), and mostly too high, where guessing mid-gap is 26% off. Any that it didn't find in the gap (6) count as at its edge. That passed our mark. The tests of the method as it's run here weren't blind: the calculation, and our rules for which values count, were refined after results on those cases had been seen, though nothing was fitted to them."}, "values": {"host_band_gap_eV": 1.09, "stable_charges": [1, 0, -1], "transition_levels": [{"charges": "+1/0", "above_valence_band_eV": 0.39, "below_conduction_band_eV": 0.71}, {"charges": "0/-1", "above_valence_band_eV": 0.79, "below_conduction_band_eV": 0.3}]}}, "DD-RSH-CAM": {"method": {"name": "DD-RSH-CAM supercell at one k-point, with the atoms relaxed from where r²SCAN left them after a search in PBEsol, and corrected for its size, with r²SCAN's changes of energy in a larger supercell of 128 atoms at four k-points", "program": "Our DFT code, after the semilocal runs in VASP 6.6.1, with our own scripts for the search, the relaxations and the size correction", "known_error": "As it's run here, against 31 measured levels of 4d and 5d metals on a site (21 in Si or Ge), this method was 0.17 eV off on average, or 13% of the gap (32% at worst), and mostly too high, where guessing mid-gap is 25% off. Any that it didn't find in the gap (6) count as at its edge. That passed our mark. It gave no value for 2 more. The tests of the method as it's run here weren't blind: the calculation, and our rules for which values count, were refined after results on those cases had been seen, though nothing was fitted to them."}, "values": {"host_band_gap_eV": 1.01, "stable_charges": [1, 0, -1], "transition_levels": [{"charges": "+1/0", "above_valence_band_eV": 0.38, "below_conduction_band_eV": 0.63}, {"charges": "0/-1", "above_valence_band_eV": 0.75, "below_conduction_band_eV": 0.26}], "capture_of_a_carrier": {"check_of_the_relaxation_energy": {"method": "r²SCAN in VASP, on its own structures, corrected for each cell's size", "in_the_first_supercell_at_one_k_point_eV": 0.14, "in_128_atoms_with_four_k_points_eV": 0.04, "note": "If the defect's level is nearly degenerate, those four can hide a real Jahn–Teller distortion, and that cell's value may itself be too low."}, "doubt": "In r²SCAN a larger supercell with four k-points makes the relaxation energy 71% lower. If the defect's level is nearly degenerate, those four can hide a real Jahn–Teller distortion, and that cell's value may itself be too low. Neither cell's value is known to be right. This capture's own is the first cell's, so it and the distance, Huang–Rhys factor, barrier and emission that go with it can't be trusted. The zero-phonon line doesn't depend on it.", "charge_before": 1, "captures": "electron", "zero_phonon_line_eV": 0.63, "relaxation_energy_eV": 0.16, "mean_phonon_energy_meV": 30, "huang_rhys_factor": null, "classical_barrier_to_nonradiative_capture_eV": null, "emission_peak_if_radiative_eV": null, "emission_width_at_300_K_eV": null}}}}, "formation_energy_from_the_elements_in_mid_gap": {"about": "The guest comes from its element at 0 K, and any atom that it replaces returns to its own, so no compound limits their chemical potentials. The Fermi level is in the middle of HSE06's gap, and each method has its own lowest charge there. The elements have r²SCAN's structures and magnetic orders in each method, but for weak moments and moves worth under 0.05 eV, and any change that r²SCAN found in a larger supercell is added in each. Unless it's noted otherwise, the r²SCAN and rev-vdW-DF2 values are VASP's, shifted by our DFT code's difference from it on single points in r²SCAN. The HSE06 value comes from the same code and supercells as its levels, with no dispersion forces. The rev-vdW-DF2 value comes from single points in VASP on r²SCAN's structures and spins, at each charge within 0.5 eV of the lowest in r²SCAN. HSE06's and rev-vdW-DF2's formation energies haven't been checked against measurements. HSE06's value rests on elemental Rh, and a hybrid is poorly suited to a metal with partly filled d bands.", "r²SCAN": {"program": "VASP, shifted towards our DFT code", "charge": 0, "energy_eV": 0.88}, "HSE06": {"program": "our DFT code", "charge": 0, "energy_eV": 0.74, "by_charge_with_fermi_level_at_valence_band_top_eV": {"+1": 0.36, "0": 0.74, "−1": 1.53}}, "rev-vdW-DF2": {"program": "VASP, shifted towards our DFT code", "charge": 0, "energy_eV": 0.9}, "agreement": {"on_the_sign": "they agree", "spread_eV": 0.16, "spread_as_percent_of_the_mean_size": 19}}, "explaining_quantities": {"about": "These are for the first supercell, and the charges that came out stable, except those whose energy is only an estimate. Each functional relaxes from the last one's structure, and stops once it's predicted to gain under 8 meV more (16 in r²SCAN, after its first step), so distances may be a few hundredths of an Å off its own minimum, or still the last one's. One k-point can split bonds that should be equal, by as much as 6% for a soft centre in a narrow gap, and so a splitting of that size doesn't show a real distortion. A guest's move off its site may be false too. Orbitals are Kohn–Sham ones at the supercell's one k-point, which misses the band edges, and count from that functional's own valence-band top with no correction for the cell's charge, so they aren't transition levels. The nearest atoms needn't all be bonded.", "host_band_edges_on_r²SCAN's_structure_with_the_mean_potentials_aligned": {"r²SCAN": {"valence_band_top_eV": 0.0, "conduction_band_bottom_eV": 0.78}, "HSE06": {"valence_band_top_eV": -0.21, "conduction_band_bottom_eV": 0.89}}, "host_static_permittivity_in_r²SCAN_principal_values": [13.0, 13.0, 13.0], "r²SCAN": {"moments_and_shares": "within VASP's atomic spheres", "nearest_atoms_of_the_replaced_atom_Å": {"Ge": [2.4, 2.4, 2.41, 2.4]}, "by_charge": {"+1": {"no_atom_moved_in_this_functional": true, "nearest_atoms_Å": {"Ge": [2.38, 2.39, 2.39, 2.4]}, "guest_off_its_site_Å": 0.09, "largest_move_of_a_host_atom_Å": 0.08, "the_cell's_moment_μB": 0, "highest_filled_orbital": {"eV": -0.42, "percent_on_the_guest": 6}, "lowest_empty_orbital": {"eV": 0.26, "percent_on_the_guest": 43}}, "0": {"no_atom_moved_in_this_functional": true, "nearest_atoms_Å": {"Ge": [2.36, 2.36, 2.37, 2.38]}, "guest_off_its_site_Å": 0.07, "largest_move_of_a_host_atom_Å": 0.11, "the_cell's_moment_μB": 1, "moment_on_the_guest_μB": 0.3, "highest_filled_orbital": {"eV": 0.0, "percent_on_the_guest": 38}, "lowest_empty_orbital": {"eV": 0.5, "percent_on_the_guest": 44}}, "-1": {"nearest_atoms_Å": {"Ge": [2.32, 2.34, 2.37, 2.37]}, "guest_off_its_site_Å": 0.28, "largest_move_of_a_host_atom_Å": 0.25, "the_cell's_moment_μB": 0, "highest_filled_orbital": {"eV": 0.14, "percent_on_the_guest": 38}, "lowest_empty_orbital": {"eV": 1.04, "percent_on_the_guest": 37}}}}, "HSE06": {"moments_and_shares": "Hirshfeld's and Voronoi's, in our DFT code", "nearest_atoms_of_the_replaced_atom_Å": {"Ge": [2.4, 2.4, 2.41, 2.4]}, "by_charge": {"+1": {"nearest_atoms_Å": {"Ge": [2.41, 2.41, 2.41, 2.42]}, "guest_off_its_site_Å": 0.09, "largest_move_of_a_host_atom_Å": 0.07, "the_cell's_moment_μB": 0, "highest_filled_orbital": {"eV": -0.49, "percent_on_the_guest": 3}, "lowest_empty_orbital": {"eV": 0.7, "percent_on_the_guest": 28}}, "0": {"nearest_atoms_Å": {"Ge": [2.38, 2.39, 2.39, 2.39]}, "guest_off_its_site_Å": 0.07, "largest_move_of_a_host_atom_Å": 0.11, "the_cell's_moment_μB": 1, "moment_on_the_guest_μB": 0.35, "highest_filled_orbital": {"eV": -0.02, "percent_on_the_guest": 23}, "lowest_empty_orbital": {"eV": 0.94, "percent_on_the_guest": 29}}, "-1": {"nearest_atoms_Å": {"Ge": [2.32, 2.34, 2.37, 2.37]}, "guest_off_its_site_Å": 0.31, "largest_move_of_a_host_atom_Å": 0.28, "the_cell's_moment_μB": 0, "highest_filled_orbital": {"eV": -0.02, "percent_on_the_guest": 20}, "lowest_empty_orbital": {"eV": 1.39, "percent_on_the_guest": 22}}}}, "DD-RSH-CAM": {"moments_and_shares": "Hirshfeld's and Voronoi's, in our DFT code", "nearest_atoms_of_the_replaced_atom_Å": {"Ge": [2.4, 2.4, 2.41, 2.4]}, "by_charge": {"+1": {"nearest_atoms_Å": {"Ge": [2.4, 2.4, 2.4, 2.4]}, "guest_off_its_site_Å": 0.1, "largest_move_of_a_host_atom_Å": 0.07, "the_cell's_moment_μB": 0, "highest_filled_orbital": {"eV": -0.46, "percent_on_the_guest": 3}, "lowest_empty_orbital": {"eV": 0.68, "percent_on_the_guest": 27}}, "0": {"nearest_atoms_Å": {"Ge": [2.37, 2.38, 2.38, 2.38]}, "guest_off_its_site_Å": 0.06, "largest_move_of_a_host_atom_Å": 0.11, "the_cell's_moment_μB": 1, "moment_on_the_guest_μB": 0.38, "highest_filled_orbital": {"eV": -0.03, "percent_on_the_guest": 21}, "lowest_empty_orbital": {"eV": 0.91, "percent_on_the_guest": 27}}, "-1": {"nearest_atoms_Å": {"Ge": [2.31, 2.33, 2.36, 2.36]}, "guest_off_its_site_Å": 0.32, "largest_move_of_a_host_atom_Å": 0.28, "the_cell's_moment_μB": 0, "highest_filled_orbital": {"eV": -0.06, "percent_on_the_guest": 18}, "lowest_empty_orbital": {"eV": 1.34, "percent_on_the_guest": 20}}}}}, "structure": {"host": {"relaxed_in": "r²SCAN", "relaxed_by": "our DFT code", "cell": {"a": 5.547}, "sites": [["Ge", "4a", 0, 0, 0], ["Si", "4c", 0.25, 0.25, 0.25]], "starting_structure": "a calculated one from the Materials Project"}, "defect_in_r²SCAN": {"supercell_vectors_Å": [[-8.32, 0.0, 8.32], [0.0, 8.32, 8.32], [-8.32, 8.32, 0.0]], "the_16_nearest_atoms_from_the_guest_by_charge_Å": {"+1": [["Ge", 1.34, -1.44, 1.35], ["Ge", -1.35, -1.45, -1.33], ["Ge", -1.41, 1.3, 1.42], ["Ge", 1.42, 1.32, -1.4], ["Si", -0.02, 2.69, -2.78], ["Si", -2.79, 2.69, -0.01], ["Si", 2.79, 2.69, 0.05], ["Si", 0.02, 2.68, 2.8], ["Si", -2.77, -0.1, -2.75], ["Si", 2.76, -0.1, 2.78], ["Si", 2.79, -0.13, -2.77], ["Si", -2.79, -0.13, 2.8], ["Si", 0.03, -2.85, -2.75], ["Si", 2.75, -2.85, -0.03], ["Si", -0.03, -2.85, 2.76], ["Si", -2.76, -2.85, 0.05]], "0": [["Ge", -1.42, -1.23, -1.42], ["Ge", 1.41, -1.25, 1.42], ["Ge", 1.34, 1.41, -1.36], ["Ge", -1.36, 1.41, 1.35], ["Si", -2.76, -2.68, 0.0], ["Si", 2.76, -2.68, 0.01], ["Si", -0.01, -2.68, -2.76], ["Si", 0.02, -2.69, 2.77], ["Si", 2.77, 0.03, -2.77], ["Si", -2.77, 0.03, 2.77], ["Si", 2.76, 2.81, 0.01], ["Si", 0.0, 2.81, 2.77], ["Si", -2.77, 2.82, -0.01], ["Si", -0.01, 2.82, -2.77], ["Si", 2.8, 0.07, 2.8], ["Si", -2.81, 0.08, -2.81]], "-1": [["Ge", -1.5, -0.93, -1.52], ["Ge", 1.49, -0.97, 1.51], ["Ge", 1.27, 1.53, -1.28], ["Ge", -1.28, 1.53, 1.28], ["Si", -2.77, -2.43, -0.05], ["Si", -0.06, -2.44, -2.78], ["Si", 2.78, -2.45, 0.07], ["Si", 0.07, -2.45, 2.8], ["Si", 2.75, 0.24, -2.75], ["Si", -2.75, 0.24, 2.75], ["Si", 2.86, 0.32, 2.86], ["Si", -2.74, 2.99, 0.01], ["Si", 0.01, 2.99, -2.74], ["Si", 2.74, 3.0, 0.0], ["Si", -0.01, 3.0, 2.74], ["Si", -2.88, 0.33, -2.88]]}}}, "notes": {"on all the methods": ["Charges from +1 to −3 were calculated, in a supercell of 54 atoms whose images lie 11.8 Å apart. There, at one mean-value k-point, away from Γ, VASP relaxed 44 defect structures with PBEsol, and then, with r²SCAN, the best at each charge that the defect held. A relaxation stops, often at its first step in the second functional, once it is predicted to gain under 4 meV more in the first or 8 meV in the second (16 after its first step), and that gain is counted. One that runs out of steps may have up to 50 meV left. The size correction (after Kumagai and Oba) uses a static permittivity of 13.0. Of the structures in PBEsol, 24 began from random distortions, at charges of +1, 0, −1 and −2. Where PBEsol left other forms near the best there, the lowest few were relaxed in r²SCAN too. Next, two in PBEsol began from the best structure of a nearby charge. Of the forms from PBEsol, the best with the guest on its site was also relaxed in r²SCAN, however high it lay, at −3. That stage found no clearly lower state that is counted.", "Only the nearest neighbours are listed, so longer bonds may be left out.", "Every value leaves out spin–orbit coupling, which in r²SCAN narrows the host's gap by 0.06 eV (7%).", "The host was relaxed with its symmetry kept. On a coarser k-mesh that both codes took, VASP's gap with the supercell's PAW files differs from our DFT code's in HSE06 by +0.009 eV (+0.9%), and in DD-RSH-CAM by +0.058 eV (+5.8%). The conduction-band bottom is set by our DFT code's gap, so depths below it from VASP's cells would change by as much against VASP's own.", "DD-RSH-CAM's share of exact exchange comes from the electronic permittivity in r²SCAN, and wasn't made self-consistent. Fitted to the screening in the random-phase approximation on r²SCAN's bands, its inverse range is 1.22 Å⁻¹.", "The search can still miss a lower structure. In 91 settled defects of a random sample, twelve further random starting structures at each charge that they held lowered the least energy at some Fermi level by over 0.1 eV in 11, in r²SCAN's first supercell. The median of those falls was 0.4 eV (17% of the gap), and the largest 1.9 eV. Counting unstable charges too, 27 of 424 states fell by over 0.1 eV. This record's values include no such further random structures.", "To scale any error here, 0.1 eV is 9.1% of this crystal's gap in HSE06. The tests and other runs of ours that the methods' notes cite mostly used earlier builds of the programs."], "on r²SCAN": ["Aligned by the mean electrostatic potential, HSE06's valence-band top lies 0.21 eV below r²SCAN's, and its conduction-band bottom 0.11 eV above r²SCAN's, whose gap is 0.78 eV with the supercell's settings. Unless it is said below, a deep level stays put while those edges move, so its depth changes by that edge's shift.", "With r²SCAN, VASP also relaxed the states that are stable or nearly so in a larger supercell, of 128 atoms whose images lie 15.7 Å apart, and corrected them likewise. That changed their energies by +0.04 eV at +1, +0.22 eV at 0, +0.28 eV at 0 with the hole trapped and +0.44 eV at −1. In that cell they and the perfect crystal were last relaxed with four k-points in place of one, which by itself changed their energies by up to 0.24 eV, except that a state with a trapped or a widely spread carrier kept one, and takes that change from a state without it. The results include those changes, while the structures and the relaxation that follows a capture are the first cell's. Any other charge takes the change of the nearest one that was repeated without a trapped carrier. Counting from the valence-band top, the first cell alone gave (+1/0) at 0.25 eV; (0/−1) at 0.66 eV. A still larger cell might move (+1/0), (0/−1) and the formation energy by up to as much again, either way.", "At a charge of −1, it has 4 Ge at 2.32 to 2.37 Å, where Si had 4 Ge at 2.40 Å, and lies 0.3 Å off the site. At a charge of 0, with one unpaired electron and 48% of the atoms' spin on one Rh, it has 4 Ge at 2.37 Å, where Si had 4 Ge at 2.40 Å. At a charge of +1, it has 4 Ge at 2.39 Å, where Si had 4 Ge at 2.40 Å.", "These energies put the crystal 14 meV per atom above its competing phases of other formulas, which is within the functional's error, so it is taken as level with them, which narrows the chemical potentials' range or fixes them.", "At a charge of +1 the defect can capture an electron from the conduction-band bottom, which frees 0.66 eV. The atoms then move, by 2.5 amu^½ Å in mass-weighted distance, and give 0.14 eV to phonons. By the forces that set off that motion, the phonons' mean energy is 28 meV. Any error in HSE06's gap passes into these energies. This isn't the light of a transition within Rh's own d or f shells, which wasn't calculated. In our tests of an earlier version of this method in GaN, emission peaks were 0.15 to 0.9 eV too low, or 4 to 26% of its gap. In r²SCAN a larger supercell with four k-points makes the relaxation energy 71% lower. If the defect's level is nearly degenerate, those four can hide a real Jahn–Teller distortion, and that cell's value may itself be too low. Neither cell's value is known to be right. This capture's own is the first cell's, so it and the distance, Huang–Rhys factor, barrier and emission that go with it can't be trusted. The zero-phonon line doesn't depend on it.", "Where Rh has a partly filled d or f shell, its levels are less sure, since r²SCAN misplaces such a shell.", "With the Fermi level at the valence-band top, the formation energy is 6.84 eV at a charge of −3. By these runs that charge is never stable, and in a larger cell the defect may not keep it.", "The chemical potentials rest on energies at 0 K in r²SCAN, by our DFT code, of the elements, the host and any competing phases, each relaxed within its symmetry and searched for lower magnetic states in small cells. Those phases were picked from lists of known and predicted crystals by earlier calculations and learned potentials' estimates, so one may have been missed. Unmeasured cells that seem to be only the host with a little of the guest weren't counted."], "on HSE06": ["Our DFT code then relaxed the perfect cell and seven of the defect's structures in HSE06, on the same lattice. The perfect cell's atoms hardly moved. The valence-band top is the perfect cell's highest level, moved by HSE06's step from its k-point to the true top, and the gap of 1.1 eV is HSE06's by our DFT code.", "At each structure's end our DFT code searched for a lower electronic state, with the net spin free. The atoms were held in that search, so it can miss a state that is lower only once they have moved. For the states that count it found none more than 0.03 eV lower.", "With r²SCAN, VASP also relaxed the states that are stable or nearly so in a larger supercell, of 128 atoms whose images lie 15.7 Å apart, and corrected them likewise. That changed their energies by +0.04 eV at +1, +0.22 eV at 0 and +0.44 eV at −1. In that cell they and the perfect crystal were last relaxed with four k-points in place of one, which by itself changed their energies by up to 0.24 eV, except that a state with a trapped or a widely spread carrier kept one, and takes that change from a state without it. HSE06 wasn't run in that cell, and its energies at those charges are given the same changes. A still larger cell might move a level by up to as much again, either way. Any other charge takes the change of the nearest one that was repeated without a trapped carrier. Where its own hole is spread and not trapped, that state takes the change of the one without it.", "As the Fermi level rises through the gap, the defect's charge goes from +1 to 0, then −1. (+1/0) lies 0.39 eV above the valence-band top and 0.71 eV below the conduction-band bottom. (0/−1) lies 0.79 eV above the valence-band top and 0.30 eV below the conduction-band bottom.", "Counting from the valence-band top, the study from r²SCAN's energies, in the same gap, has (+1/0) at 0.43 eV; (0/−1) at 0.88 eV.", "At a charge of −1, it has 4 Ge at 2.32 to 2.37 Å, where Si had 4 Ge at 2.40 Å, and lies 0.3 Å off the site. At a charge of 0, with one unpaired electron and 35% of the atoms' spin on one Rh, it has 4 Ge at 2.39 Å, where Si had 4 Ge at 2.40 Å. At a charge of +1, it has 4 Ge at 2.41 Å, where Si had 4 Ge at 2.40 Å.", "The defect's own relaxation in HSE06 gained 0.01 eV at +1, 0.01 eV at 0, 0.01 eV at −1, 0.01 eV at −2 and 0.01 eV at −3.", "At a charge of +1 the defect can capture an electron from the conduction-band bottom, which frees 0.71 eV. The atoms then move, by 2.5 amu^½ Å in mass-weighted distance, and give 0.18 eV to phonons. By the forces that set off that motion, the phonons' mean energy is 30 meV. Any error in HSE06's gap passes into these energies. This isn't the light of a transition within Rh's own d or f shells, which wasn't calculated. This hybrid's light, as it's calculated here, wasn't checked against measurement. In r²SCAN a larger supercell with four k-points makes the relaxation energy 71% lower. If the defect's level is nearly degenerate, those four can hide a real Jahn–Teller distortion, and that cell's value may itself be too low. Neither cell's value is known to be right. This capture's own is the first cell's, so it and the distance, Huang–Rhys factor, barrier and emission that go with it can't be trusted. The zero-phonon line doesn't depend on it.", "Where Rh has a partly filled d or f shell, its levels are less sure, since its starting structures and spins come from semilocal functionals, and a hybrid too can misplace such a shell."], "on DD-RSH-CAM": ["Our DFT code then relaxed the perfect cell and seven of the defect's structures in DD-RSH-CAM, on the same lattice. The perfect cell's atoms hardly moved. The valence-band top is the perfect cell's highest level, moved by DD-RSH-CAM's step from its k-point to the true top, and the gap of 1.0 eV is DD-RSH-CAM's by our DFT code. DD-RSH-CAM's share of exact exchange falls from 100% at short range to 8% at long range, which is the inverse of the crystal's electronic permittivity, and is half way between at 0.4 Å.", "At each structure's end our DFT code searched for a lower electronic state, with the net spin free. The atoms were held in that search, so it can miss a state that is lower only once they have moved. For the states that count it found none more than 0.03 eV lower.", "With r²SCAN, VASP also relaxed the states that are stable or nearly so in a larger supercell, of 128 atoms whose images lie 15.7 Å apart, and corrected them likewise. That changed their energies by +0.04 eV at +1, +0.22 eV at 0 and +0.44 eV at −1. In that cell they and the perfect crystal were last relaxed with four k-points in place of one, which by itself changed their energies by up to 0.24 eV, except that a state with a trapped or a widely spread carrier kept one, and takes that change from a state without it. DD-RSH-CAM wasn't run in that cell, and its energies at those charges are given the same changes. A still larger cell might move a level by up to as much again, either way. Any other charge takes the change of the nearest one that was repeated without a trapped carrier. Where its own hole is spread and not trapped, that state takes the change of the one without it.", "As the Fermi level rises through the gap, the defect's charge goes from +1 to 0, then −1. (+1/0) lies 0.38 eV above the valence-band top and 0.63 eV below the conduction-band bottom. (0/−1) lies 0.75 eV above the valence-band top and 0.26 eV below the conduction-band bottom.", "Counting from the valence-band top, the study from r²SCAN's energies, in HSE06's gap of 1.1 eV, has (+1/0) at 0.43 eV; (0/−1) at 0.88 eV. That puts (+1/0) 0.66 eV and (0/−1) 0.21 eV below HSE06's conduction-band bottom.", "At a charge of −1, it has 4 Ge at 2.31 to 2.36 Å, where Si had 4 Ge at 2.40 Å, and lies 0.3 Å off the site. At a charge of 0, with one unpaired electron and 38% of the atoms' spin on one Rh, it has 4 Ge at 2.38 Å, where Si had 4 Ge at 2.40 Å. At a charge of +1, it has 4 Ge at 2.40 Å, where Si had 4 Ge at 2.40 Å.", "The defect's own relaxation in DD-RSH-CAM gained 0.00 eV at +1, 0.00 eV at 0, 0.01 eV at −1, 0.01 eV at −2 and 0.02 eV at −3.", "At a charge of +1 the defect can capture an electron from the conduction-band bottom, which frees 0.63 eV. The atoms then move, by 2.4 amu^½ Å in mass-weighted distance, and give 0.16 eV to phonons. By the forces that set off that motion, the phonons' mean energy is 30 meV. Any error in DD-RSH-CAM's gap passes into these energies. This isn't the light of a transition within Rh's own d or f shells, which wasn't calculated. This hybrid's light, as it's calculated here, wasn't checked against measurement. In r²SCAN a larger supercell with four k-points makes the relaxation energy 71% lower. If the defect's level is nearly degenerate, those four can hide a real Jahn–Teller distortion, and that cell's value may itself be too low. Neither cell's value is known to be right. This capture's own is the first cell's, so it and the distance, Huang–Rhys factor, barrier and emission that go with it can't be trusted. The zero-phonon line doesn't depend on it.", "Where Rh has a partly filled d or f shell, its levels are less sure, since its starting structures and spins come from semilocal functionals, and a hybrid too can misplace such a shell."]}, "run_times": ["HSE06 single point, with a search for lower states, in our DFT code, 2 runs (54 atoms): 10 to 24 s each on one H200.", "HSE06 relaxation, with a search for lower states, in our DFT code, 8 runs (54 atoms): 16 to 34 s each on one H200.", "HSE06 band edges of the host in our DFT code (2 atoms): 5 s on 16 vCPUs (AMD EPYC).", "DD-RSH-CAM single point, with a search for lower states, in our DFT code, 2 runs (54 atoms): 24 to 43 s each on one H200.", "DD-RSH-CAM relaxation, with a search for lower states, in our DFT code, 8 runs (54 atoms): 18 to 51 s each on one H200.", "DD-RSH-CAM band edges of the host in our DFT code (2 atoms): 8 s on 16 vCPUs (AMD EPYC).", "HSE06 relaxation, with a search for lower states, in our DFT code (54 atoms): 684 s on 8 vCPUs (Intel Xeon).", "DD-RSH-CAM relaxation, with a search for lower states, in our DFT code (54 atoms): 455 s on 8 vCPUs (AMD EPYC).", "HSE06 single point of a reference in our DFT code, 2 runs (1 to 2 atoms): 9 to 16 s each on 8 vCPUs (AMD EPYC).", "r²SCAN single point, with a search for lower states, in our DFT code, 4 runs (54 atoms): 36 to 110 s each on 8 vCPUs (AMD EPYC).", "r²SCAN single point of a reference in our DFT code, 2 runs (1 to 2 atoms): 3 to 5 s each on 8 vCPUs (AMD EPYC).", "G₀W₀ of the host in our DFT code (2 atoms): 16 s on 16 vCPUs (Intel Xeon).", "G₀W₀ of a doped supercell in our DFT code, 2 runs (54 atoms): 67 to 75 s each on 16 vCPUs (AMD EPYC)."]}